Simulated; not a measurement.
{"material": "amorphous Zr₉₀Ti₁₀ oxide", "family": "amorphous high-κ oxides", "design": {"base": "Zr", "second": "Ti", "second_percent": 10, "third": null, "third_percent": 0, "fourth": null, "fourth_percent": 0, "nitrogen": 0}, "nominal_atomic_percent": {"O": 66.67, "Ti": 3.33, "Zr": 30.0}, "method": "One cell of this glass, which learned potentials quenched from the melt and DFT then relaxed. One cell's values scatter about the glass's. Springs kept the hot anions from pairing. So fast a quench leaves more disorder than a real glass has, and the composition may really crystallise or unmix. VASP then calculated the cells in r²SCAN+rVV10 at one k-point, without spin. A cell counts as relaxed if no force is over 0.15 eV/Å. A learned potential proposes how the ions follow a strain or a field, and directions in which it slides are pinned. That can leave one cell's modulus a fifth too high. The moduli are Voigt's averages, an upper bound. Neighbours are counted within 1.32 times the cation's usual distance to its three nearest anions, and their means are over the cations. The mean bond length averages each kind of bond's median. The formation energy is from the elements' crystals and molecules, whose runs had their own cutoff and k-meshes, with no correction. The electrons' responses are plain r²SCAN's. The spectrum is of independent electrons on a finer mesh, with the empty bands raised by HSE06's shift. Tauc's line is fitted where α is 30,000 to 200,000 per cm, and no gap is given where it ends well below the cells' lowest transitions. The index is at 633 nm, from ε∞ in a finite field, with that spectrum's dispersion.", "check_against_measurements": {"summary": "Against measurements on dense films and bulk glasses of oxides and oxynitrides, this method's mean error, and its root-mean-square error in a change, were: density 1% low and 5% (45 cases); Young's modulus 18% low and 21% (29 cases); index 1% high and 3% (34 cases); dielectric constant κ 3% low and 37% (76 cases); Tauc gap 13% low and 23% (31 cases, and 1 with no value). Over amorphous materials of all sorts, they were 1% high and 2% for 50 bond lengths, and 1% high and 13% for 53 coordination numbers. No formation energy or thermal conductivity was compared.", "properties": {"density": {"bar": "met", "least_change_taken_as_resolved": "12%"}, "Young's modulus": {"bar": "missed, with an error in a change of 21% (23% among films), against a bar of 11% and 64% for predicting no change", "least_change_taken_as_resolved": "26%"}, "refractive index": {"bar": "missed, with an error in a change of 4.1% among films, against a bar of 3.5% and 19% for predicting no change", "least_change_taken_as_resolved": "7%"}, "dielectric constant κ": {"bar": "missed, with an error in a change of 37% (45% among films), against a bar of 15% and 90% for predicting no change", "least_change_taken_as_resolved": "57%"}, "Tauc gap": {"bar": "missed, with an error in a change of 23%, against a bar of 9% and 39% for predicting no change", "least_change_taken_as_resolved": "26%"}, "mean bond length": {"bar": "missed, with an error in a change of 2.7% among films, against a bar of 2% and 22% for predicting no change", "least_change_taken_as_resolved": "4%"}, "mean coordination number": {"bar": "missed, with an error in a change of 13% (15% among films), against a bar of 10% and 69% for predicting no change", "least_change_taken_as_resolved": "17%"}}}, "known_limit": "In the comparison with measurements, five of nine films with much La or Zr had a calculated κ of 1.6 to 1.8 times the measured one, though two of LaLuO₃ had a third too little. So a rise in κ that comes from adding either may not be real.", "atoms_in_the_cell": {"O": 66, "Ti": 3, "Zr": 30}, "density_g_per_cm3": 5.472, "youngs_modulus_gpa": 152.742, "mean_coordination": 6.455, "mean_bond_length_angstrom": 2.113, "formation_energy_ev_per_atom": -3.633, "static_dielectric_constant": 26.158, "refractive_index": 2.232, "tauc_gap_ev": 4.704, "bulk_modulus_gpa": 141.222, "shear_modulus_gpa": 57.868, "electronic_dielectric_constant": 4.802, "hse06_gap_between_levels_at_gamma_ev": 4.33, "failures": [], "structure_from_the_learned_potential": {"cubic_cell_side_angstrom": 10.627, "positions_angstrom": {"O": [[6.731, 2.924, 8.6], [0.539, 10.368, 5.531], [5.71, 5.312, 9.104], [1.079, 4.364, 6.998], [5.426, 4.751, 2.794], [8.688, 6.304, 1.994], [7.577, 9.741, 1.385], [7.529, 10.144, 6.686], [9.378, 2.701, 1.348], [10.448, 2.866, 9.751], [3.44, 0.25, 4.988], [5.948, 7.201, 2.473], [9.814, 8.397, 0.391], [1.797, 3.802, 1.23], [7.94, 4.022, 3.435], [1.804, 9.56, 3.378], [2.446, 1.724, 2.469], [4.898, 8.131, 5.159], [9.952, 8.627, 3.165], [2.273, 9.16, 8.608], [4.181, 4.67, 0.609], [9.466, 8.512, 6.151], [7.068, 9.37, 9.132], [2.006, 1.672, 10.016], [10.39, 3.623, 4.146], [5.55, 0.952, 6.482], [10.557, 1.786, 7.111], [7.126, 9.421, 4.181], [4.745, 1.493, 9.06], [4.564, 3.807, 7.231], [10.206, 9.592, 8.648], [3.12, 5.63, 5.586], [7.187, 7.143, 10.559], [2.396, 8.42, 5.675], [6.827, 6.952, 7.375], [7.501, 4.46, 0.361], [2.805, 4.018, 9.015], [6.952, 2.964, 5.796], [0.064, 0.961, 2.838], [10.328, 0.288, 0.459], [8.729, 4.636, 8.673], [2.225, 2.749, 5.111], [4.587, 7.301, 0.063], [0.536, 5.844, 3.012], [2.942, 4.979, 3.204], [7.283, 1.142, 10.582], [2.31, 10.105, 0.65], [4.79, 9.539, 8.003], [1.775, 7.781, 0.758], [8.583, 5.157, 6.108], [9.517, 7.039, 8.742], [4.661, 9.923, 2.72], [1.358, 6.71, 8.004], [0.183, 6.294, 5.37], [4.068, 7.076, 7.894], [8.531, 0.966, 8.581], [0.291, 5.853, 0.005], [8.007, 7.038, 4.364], [4.734, 2.667, 4.169], [4.992, 2.268, 0.959], [3.35, 7.582, 3.004], [4.823, 10.071, 0.093], [8.836, 1.071, 5.033], [2.686, 1.312, 7.544], [5.898, 5.253, 5.323], [7.039, 1.517, 3.079]], "Ti": [[6.289, 3.747, 4.302], [3.393, 8.612, 7.244], [3.679, 9.2, 4.214]], "Zr": [[5.905, 5.75, 0.955], [3.221, 0.201, 9.489], [3.971, 2.129, 6.18], [6.444, 0.592, 8.335], [8.897, 6.01, 10.488], [3.723, 8.707, 1.243], [8.414, 2.845, 9.95], [9.237, 5.5, 3.883], [1.494, 4.679, 4.689], [4.754, 3.51, 9.533], [1.703, 5.788, 1.454], [0.622, 7.972, 9.43], [8.712, 10.043, 10.167], [7.803, 8.106, 2.547], [6.916, 0.648, 4.966], [1.625, 0.971, 4.23], [3.75, 3.267, 2.225], [7.463, 8.194, 5.889], [6.003, 0.543, 1.452], [4.543, 6.246, 4.054], [1.218, 2.61, 8.281], [10.078, 5.693, 7.328], [0.733, 2.089, 0.978], [6.852, 4.604, 7.245], [9.626, 0.063, 6.935], [0.5, 9.507, 1.685], [2.922, 5.406, 7.589], [0.45, 8.451, 4.879], [9.067, 2.255, 3.308], [5.844, 7.688, 9.032]]}}, "structure_relaxed_by_dft": {"cubic_cell_side_angstrom": 10.61, "positions_angstrom": {"O": [[6.709, 2.931, 8.589], [0.55, 10.327, 5.536], [5.69, 5.32, 9.141], [1.086, 4.364, 6.976], [5.44, 4.723, 2.781], [8.687, 6.283, 1.979], [7.576, 9.753, 1.383], [7.492, 10.105, 6.665], [9.351, 2.663, 1.335], [10.43, 2.849, 9.728], [3.434, 0.25, 5.006], [5.934, 7.195, 2.456], [9.77, 8.368, 0.394], [1.779, 3.773, 1.243], [7.946, 4.008, 3.433], [1.814, 9.541, 3.389], [2.447, 1.702, 2.484], [4.956, 8.12, 5.147], [9.938, 8.59, 3.164], [2.232, 9.168, 8.637], [4.123, 4.688, 0.624], [9.436, 8.478, 6.115], [7.04, 9.355, 9.121], [2.01, 1.686, 9.992], [10.391, 3.596, 4.127], [5.54, 0.952, 6.462], [10.547, 1.772, 7.071], [7.139, 9.404, 4.138], [4.734, 1.502, 9.045], [4.563, 3.835, 7.229], [10.165, 9.565, 8.611], [3.128, 5.635, 5.564], [7.171, 7.14, 10.559], [2.423, 8.4, 5.678], [6.782, 6.936, 7.367], [7.489, 4.454, 0.37], [2.793, 4.015, 8.995], [6.946, 2.963, 5.794], [0.061, 0.927, 2.836], [10.334, 0.258, 0.442], [8.719, 4.637, 8.658], [2.238, 2.75, 5.11], [4.555, 7.303, 0.079], [0.56, 5.808, 2.985], [2.965, 4.976, 3.191], [7.266, 1.142, 10.544], [2.322, 10.125, 0.684], [4.736, 9.553, 8.009], [1.758, 7.795, 0.787], [8.562, 5.17, 6.09], [9.485, 7.036, 8.722], [4.679, 9.931, 2.743], [1.348, 6.728, 7.969], [0.189, 6.273, 5.345], [4.037, 7.081, 7.912], [8.516, 0.965, 8.552], [0.313, 5.853, 10.594], [7.968, 7.006, 4.327], [4.738, 2.644, 4.162], [4.983, 2.282, 0.948], [3.362, 7.588, 3.034], [4.826, 10.056, 0.109], [8.815, 1.049, 5.014], [2.683, 1.31, 7.532], [5.899, 5.24, 5.306], [7.019, 1.536, 3.075]], "Ti": [[6.295, 3.726, 4.284], [3.34, 8.617, 7.276], [3.707, 9.19, 4.229]], "Zr": [[5.891, 5.728, 0.945], [3.218, 0.206, 9.49], [3.967, 2.136, 6.18], [6.429, 0.6, 8.319], [8.89, 6.015, 10.473], [3.717, 8.706, 1.268], [8.395, 2.848, 9.933], [9.233, 5.498, 3.862], [1.499, 4.671, 4.666], [4.735, 3.508, 9.535], [1.742, 5.759, 1.419], [0.603, 7.967, 9.412], [8.693, 10.035, 10.14], [7.799, 8.096, 2.52], [6.89, 0.631, 4.945], [1.617, 0.966, 4.24], [3.74, 3.25, 2.235], [7.418, 8.16, 5.855], [6.001, 0.546, 1.451], [4.565, 6.235, 4.042], [1.207, 2.61, 8.252], [10.056, 5.693, 7.312], [0.734, 2.055, 0.966], [6.834, 4.607, 7.231], [9.595, 0.05, 6.902], [0.505, 9.471, 1.691], [2.925, 5.403, 7.559], [0.463, 8.418, 4.87], [9.063, 2.238, 3.299], [5.816, 7.681, 9.031]]}}, "run_times": ["melt and quench on the learned potential PET-MAD-S 1.6 (with VASP's single points, to correct its pressure), 6 runs (99 to 102 atoms): 4,304 to 10,746 s each on 4 vCPUs (AMD EPYC, Intel Xeon).", "r²SCAN+rVV10 relaxation in VASP, 6 runs (99 to 102 atoms): 344 to 1,071 s each on 16 vCPUs (AMD EPYC, Intel Xeon).", "r²SCAN response to a field in VASP, 4 runs (99 to 102 atoms): 1,000 to 2,241 s each on 16 vCPUs (AMD EPYC, Intel Xeon).", "r²SCAN+rVV10 force constants in VASP, 4 runs (99 to 102 atoms): 527 to 995 s each on 16 vCPUs (AMD EPYC, Intel Xeon).", "r²SCAN+rVV10 elastic constants in VASP, 6 runs (99 to 102 atoms): 893 to 1,405 s each on 16 vCPUs (AMD EPYC, Intel Xeon).", "HSE06 levels in VASP, 4 runs (99 to 102 atoms): 194 to 320 s each on 16 vCPUs (AMD EPYC, Intel Xeon).", "r²SCAN optical spectrum in VASP, 4 runs (99 to 102 atoms): 689 to 782 s each on 16 vCPUs (AMD EPYC, Intel Xeon)."]}